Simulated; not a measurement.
{"formula": "BaBiNbO6", "space_group": "P-31c", "property": "refractive index and optical absorption", "method": {"name": "r²SCAN by independent particles, moved to HSE06's gap, without excitons, local fields, phonons or spin–orbit coupling", "program": "dft", "known_error": "In our tests on 54 crystals with direct gaps over 1.2 eV, it missed the refractive index measured below the gap by 3% on average, while Abbe numbers were about a quarter too high, and absorption near the edge was often only half the measured."}, "notes": ["If p, d or f levels of Bi form a band edge, spin–orbit coupling mixes them, which can brighten a weak or forbidden transition, though not one that parity forbids.", "The onsets share the error of HSE06's gap. In our tests on 25 oxides of early transition metals to which it gave 2 to 4 eV, HSE06 missed the measured gap, mostly an edge of absorption, by 0.4 eV on average, and was usually too wide.", "The remaining notes are on the crystal's structure and ground state.", "The gap in r²SCAN is typically 20 to 30% too narrow, by our tests."], "structure": {"cell": {"a": 5.521, "c": 11.337}, "sites": [["Ba", "2b", 0, 0, 0], ["Bi", "2c", "1/3", "2/3", 0.25], ["Nb", "2d", "2/3", "1/3", 0.25], ["O", "12i", 0.0138, 0.3982, 0.6489]], "relaxed_in": "r²SCAN", "starting_structure": "a calculated one from the Alexandria database"}, "values": {"refractive_index_at_long_wavelengths": 2.06, "electronic_permittivity": 4.26, "refractive_index_at_589_nm": 2.16, "refractive_index_at_589_nm_by_polarisation": {"across c": 2.23, "along c": 2.0}, "birefringence_at_long_wavelengths": 0.183, "birefringence_at_589_nm": 0.233, "abbe_number": 14, "onset_of_direct_absorption_at_1_per_μm_eV": 3.05, "onset_above_band_gap_eV": 0.2, "onset_of_direct_absorption_at_10_per_μm_eV": 3.78, "direct_absorption_at_589_nm_per_μm": 0, "efficiency_of_an_ideal_solar_cell_0.5_μm_thick_by_direct_absorption_percent": 4.0}, "ground_state": {"method": "r²SCAN", "program": "dft", "energy_above_hull_meV_per_atom": 62, "magnetic_order": "none"}, "notes_on_the_results": {"notes": ["Every transition is moved up by 0.93 eV, which makes the least direct gap 2.90 eV, as in HSE06. The band gap in HSE06 is 2.85 eV, and without phonons nothing is absorbed between the two.", "The transition across r²SCAN's least direct gap, at Γ, is weak: its Kane energy 2|p|²/m is 0.13 eV, as a mean over polarisations (0.00 across c and 0.40 along c). The first transition at that point whose mean Kane energy is 1 eV or more lies 0.86 eV higher.", "The polarisations' onsets lie close together: their spread, from where one reaches 1 per μm to where all do, is 0.03 eV.", "Up to 10 eV, the mean ε₂, smoothed, has peaks of 4.2 at 4.2 eV, 3.9 at 6.7 eV and 4.3 at 7.5 eV.", "Sunlight (AM1.5G) offers 2.8 mA/cm² above the band gap of 2.85 eV, of which a film 500 nm thick on a mirror, with no reflection at its front, absorbs 1.7. With only the radiative loss of a perfect absorber with that gap, a film's efficiency would be 4.0%."]}, "run_times": {"this_property": ["HSE06 single point with band energies (18 atoms, 32 k-points, bands at 1 k-point): 30 s on 16 vCPUs (AMD EPYC).", "r²SCAN single point with independent-particle optics, 2 runs (18 atoms, 75 k-points): 17 s (1 k-point for the optics, 48 empty bands) and 9.8 min (81 empty bands) on 4 vCPUs (AMD EPYC).", "Together these used 48 vCPU-minutes."]}}